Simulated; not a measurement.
{"material": "amorphous Be₀.₉Hf₀.₁O₁.₁ on GaN", "family": "amorphous insulators on GaN and silicon carbide", "design": {"channel": "GaN", "host": "Be", "guest": "Hf", "share": 0.1, "nitrogen": 0}, "what": "one periodic stack of amorphous Be₀.₉Hf₀.₁O₁.₁ and GaN(0001), with two interfaces", "formula": "Be63Ga120Hf7H18N120O86", "method": "Quenched from the melt with the learned potential PET-MAD, and partly relaxed in r²SCAN with the channel's inner planes held. The barriers use this stack's line-up, HSE06 edges for the channel, and dielectric-dependent PBE0 edges for the vibrating glass. The channel is two mirrored halves, whose backs are capped with hydrogen and face each other across a gap.", "check_against_measurements": {"summary": "Barriers for holes were compared with 18 photoemission values from three groups, mostly of simple oxides on GaN. A change of insulator within one group's values was 0.63 eV off, against 1.03 eV for predicting no change, but among the metal oxides alone it was hardly better than predicting no change. Barriers for electrons failed the same check (1.6 eV off, no better than no change), and oxynitrides, the interface's own dipole and the other properties are unchecked.", "properties": {"barrier for holes": {"bar": "missed, with an error in a change of 0.63 eV, where 0.5 was allowed and predicting no change gives 1.03", "least_change_taken_as_resolved": "0.65 eV"}}, "failed": {"barrier for electrons": "an error in a change of 1.63 eV, against a bar of 0.50 and 1.60 for predicting no change"}}, "known_limit": "Against 12 measured cases on GaN and SiC, ten of this method's conduction edges were within about 0.8 eV, as often high as low. MgO's was about 3 eV too low, and that of an oxide of Al and Ti 1.5 eV too high. So a change in the barrier for electrons between insulators was no better than predicting none.", "caveats": ["By our own rule, a cell is partly crystallised if its cations' strongest Bragg peak is over half a perfect crystal's. Glassy ones have 0.15 to 0.4 of it, and some lie between.", "The hybrid's gaps of these glasses can miss those of real films by about 2 eV either way. Silica's is 9.9 eV against a measured 8.9 (Afanas'ev and Stesmans, 2000), and MgO's barriers on GaN are 2.3 eV for holes and 0.1 for electrons, against a measured 1.2 and 2.8 (Supardan and colleagues, 2019)."], "quench_ps": 14.7, "partly_crystallised": false, "strongest_bragg_peak_of_the_cations": 0.114, "barriers_ev": {"electrons": 2.622, "holes": 1.889}, "r2scan_gap_at_one_k_point_ev": 2.39, "largest_force_left_ev_angstrom": 0.057, "structure_from_learned_potential": {"lattice_angstrom": [[9.567, 5.524, 0.0], [-9.567, 5.524, 0.0], [0.0, 0.0, 44.339]], "sites_fractional": [["Ga", 0.0077, 0.5112, 0.635], ["Ga", 0.1787, 0.8402, 0.6332], ["Ga", 0.0137, 0.008, 0.6362], ["Ga", 0.159, 0.3319, 0.6346], ["Ga", 0.3351, 0.6656, 0.6344], ["Ga", 0.3376, 0.169, 0.6309], ["Ga", 0.501, 0.4943, 0.6289], ["Ga", 0.6687, 0.8258, 0.6338], ["Ga", 0.5043, 0.0022, 0.6306], ["Ga", 0.6696, 0.334, 0.6302], ["Ga", 0.8366, 0.6673, 0.6341], ["Ga", 0.8386, 0.1766, 0.6336], ["N", 0.1725, 0.6709, 0.6184], ["N", 0.3378, 0.0038, 0.6168], ["N", 0.1701, 0.1718, 0.6185], ["N", 0.3307, 0.4971, 0.6195], ["N", 0.5038, 0.8308, 0.6196], ["N", 0.5027, 0.3306, 0.6156], ["N", 0.6711, 0.6642, 0.617], ["N", 0.8386, 0.0022, 0.6225], ["N", 0.6713, 0.1677, 0.6166], ["N", 0.839, 0.5037, 0.6193], ["N", 0.0066, 0.8379, 0.6207], ["N", 0.0012, 0.3429, 0.6182], ["Ga", 0.1671, 0.6668, 0.5747], ["Ga", 0.3335, 0.0003, 0.5735], ["Ga", 0.1667, 0.1675, 0.5746], ["Ga", 0.3316, 0.4993, 0.5748], ["Ga", 0.5002, 0.8322, 0.5748], ["Ga", 0.5001, 0.3324, 0.5728], ["Ga", 0.668, 0.6667, 0.5737], ["Ga", 0.8345, 0.0006, 0.5759], ["Ga", 0.6675, 0.1668, 0.5736], ["Ga", 0.8349, 0.501, 0.5747], ["Ga", 0.0012, 0.8345, 0.5754], ["Ga", 0.0001, 0.3352, 0.5746], ["N", 0.0, 0.5, 0.5598], ["N", 0.1667, 0.8333, 0.5598], ["N", 0.0, 0.0, 0.5598], ["N", 0.1667, 0.3333, 0.5598], ["N", 0.3333, 0.6667, 0.5598], ["N", 0.3333, 0.1667, 0.5598], ["N", 0.5, 0.5, 0.5598], ["N", 0.6667, 0.8333, 0.5598], ["N", 0.5, 0.0, 0.5598], ["N", 0.6667, 0.3333, 0.5598], ["N", 0.8333, 0.6667, 0.5598], ["N", 0.8333, 0.1667, 0.5598], ["Ga", 0.0, 0.5, 0.5156], ["Ga", 0.1667, 0.8333, 0.5156], ["Ga", 0.0, 0.0, 0.5156], ["Ga", 0.1667, 0.3333, 0.5156], ["Ga", 0.3333, 0.6667, 0.5156], ["Ga", 0.3333, 0.1667, 0.5156], ["Ga", 0.5, 0.5, 0.5156], ["Ga", 0.6667, 0.8333, 0.5156], ["Ga", 0.5, 0.0, 0.5156], ["Ga", 0.6667, 0.3333, 0.5156], ["Ga", 0.8333, 0.6667, 0.5156], ["Ga", 0.8333, 0.1667, 0.5156], ["N", 0.1667, 0.6667, 0.5012], ["N", 0.3333, 1.0, 0.5012], ["N", 0.1667, 0.1667, 0.5012], ["N", 0.3333, 0.5, 0.5012], ["N", 0.5, 0.8333, 0.5012], ["N", 0.5, 0.3333, 0.5012], ["N", 0.6667, 0.6667, 0.5012], ["N", 0.8333, 1.0, 0.5012], ["N", 0.6667, 0.1667, 0.5012], ["N", 0.8333, 0.5, 0.5012], ["N", 0.0, 0.8333, 0.5012], ["N", 1.0, 0.3333, 0.5012], ["Ga", 0.1667, 0.6667, 0.4571], ["Ga", 0.3333, 1.0, 0.4571], ["Ga", 0.1667, 0.1667, 0.4571], ["Ga", 0.3333, 0.5, 0.4571], ["Ga", 0.5, 0.8333, 0.4571], ["Ga", 0.5, 0.3333, 0.4571], ["Ga", 0.6667, 0.6667, 0.4571], ["Ga", 0.8333, 1.0, 0.4571], ["Ga", 0.6667, 0.1667, 0.4571], ["Ga", 0.8333, 0.5, 0.4571], ["Ga", 0.0, 0.8333, 0.4571], ["Ga", 1.0, 0.3333, 0.4571], ["N", 0.0, 0.5, 0.4426], ["N", 0.1667, 0.8333, 0.4426], ["N", 0.0, 0.0, 0.4426], ["N", 0.1667, 0.3333, 0.4426], ["N", 0.3333, 0.6667, 0.4426], ["N", 0.3333, 0.1667, 0.4426], ["N", 0.5, 0.5, 0.4426], ["N", 0.6667, 0.8333, 0.4426], ["N", 0.5, 0.0, 0.4426], ["N", 0.6667, 0.3333, 0.4426], ["N", 0.8333, 0.6667, 0.4426], ["N", 0.8333, 0.1667, 0.4426], ["Ga", 0.0, 0.5, 0.3985], ["Ga", 0.1667, 0.8333, 0.3985], ["Ga", 0.0, 0.0, 0.3985], ["Ga", 0.1667, 0.3333, 0.3985], ["Ga", 0.3333, 0.6667, 0.3985], ["Ga", 0.3333, 0.1667, 0.3985], ["Ga", 0.5, 0.5, 0.3985], ["Ga", 0.6667, 0.8333, 0.3985], ["Ga", 0.5, 0.0, 0.3985], ["Ga", 0.6667, 0.3333, 0.3985], ["Ga", 0.8333, 0.6667, 0.3985], ["Ga", 0.8333, 0.1667, 0.3985], ["N", 0.1667, 0.6667, 0.3841], ["N", 0.3333, 1.0, 0.3841], ["N", 0.1667, 0.1667, 0.3841], ["N", 0.3333, 0.5, 0.3841], ["N", 0.5, 0.8333, 0.3841], ["N", 0.5, 0.3333, 0.3841], ["N", 0.6667, 0.6667, 0.3841], ["N", 0.8333, 1.0, 0.3841], ["N", 0.6667, 0.1667, 0.3841], ["N", 0.8333, 0.5, 0.3841], ["N", 0.0, 0.8333, 0.3841], ["N", 1.0, 0.3333, 0.3841], ["H", 0.3333, 1.0, 0.3611], ["H", 0.1667, 0.1667, 0.3611], ["H", 0.3333, 0.5, 0.3611], ["H", 0.5, 0.8333, 0.3611], ["H", 0.6667, 0.6667, 0.3611], ["H", 0.6667, 0.1667, 0.3611], ["H", 0.8333, 0.5, 0.3611], ["H", 0.0, 0.8333, 0.3611], ["H", 1.0, 0.3333, 0.3611], ["Ga", 0.0002, 0.5015, 0.0042], ["Ga", 0.1671, 0.8328, 0.9996], ["Ga", 0.9973, 0.0021, 0.9993], ["Ga", 0.1638, 0.332, 0.0009], ["Ga", 0.3313, 0.6679, 0.0015], ["Ga", 0.3237, 0.1567, 0.998], ["Ga", 0.4971, 0.4937, 0.999], ["Ga", 0.6571, 0.8249, 0.9987], ["Ga", 0.5023, 0.0068, 0.0007], ["Ga", 0.6695, 0.3341, 0.9996], ["Ga", 0.8313, 0.6758, 0.9999], ["Ga", 0.8318, 0.1649, 0.0003], ["N", 0.1663, 0.6689, 0.0159], ["N", 0.3316, 0.9981, 0.0143], ["N", 0.1641, 0.1666, 0.0146], ["N", 0.3328, 0.4993, 0.0135], ["N", 0.4989, 0.8369, 0.0143], ["N", 0.4947, 0.3247, 0.0123], ["N", 0.6596, 0.6619, 0.0151], ["N", 0.8259, 0.9935, 0.0135], ["N", 0.6686, 0.1695, 0.0158], ["N", 0.8321, 0.5071, 0.014], ["N", 0.0023, 0.837, 0.0137], ["N", 0.998, 0.3314, 0.0156], ["Ga", 0.1673, 0.668, 0.0594], ["Ga", 0.3332, 0.0, 0.0583], ["Ga", 0.1665, 0.1663, 0.0584], ["Ga", 0.3338, 0.4999, 0.0583], ["Ga", 0.5009, 0.8346, 0.0584], ["Ga", 0.499, 0.3316, 0.0575], ["Ga", 0.6657, 0.6662, 0.0585], ["Ga", 0.832, 0.9987, 0.0579], ["Ga", 0.6672, 0.1672, 0.0589], ["Ga", 0.8323, 0.5011, 0.0585], ["Ga", 0.0006, 0.8339, 0.0581], ["Ga", 0.9996, 0.3321, 0.0592], ["N", 0.0, 0.5, 0.073], ["N", 0.1667, 0.8333, 0.073], ["N", 0.0, 0.0, 0.073], ["N", 0.1667, 0.3333, 0.073], ["N", 0.3333, 0.6667, 0.073], ["N", 0.3333, 0.1667, 0.073], ["N", 0.5, 0.5, 0.073], ["N", 0.6667, 0.8333, 0.073], ["N", 0.5, 0.0, 0.073], ["N", 0.6667, 0.3333, 0.073], ["N", 0.8333, 0.6667, 0.073], ["N", 0.8333, 0.1667, 0.073], ["Ga", 0.0, 0.5, 0.1171], ["Ga", 0.1667, 0.8333, 0.1171], ["Ga", 0.0, 0.0, 0.1171], ["Ga", 0.1667, 0.3333, 0.1171], ["Ga", 0.3333, 0.6667, 0.1171], ["Ga", 0.3333, 0.1667, 0.1171], ["Ga", 0.5, 0.5, 0.1171], ["Ga", 0.6667, 0.8333, 0.1171], ["Ga", 0.5, 0.0, 0.1171], ["Ga", 0.6667, 0.3333, 0.1171], ["Ga", 0.8333, 0.6667, 0.1171], ["Ga", 0.8333, 0.1667, 0.1171], ["N", 0.1667, 0.6667, 0.1316], ["N", 0.3333, 1.0, 0.1316], ["N", 0.1667, 0.1667, 0.1316], ["N", 0.3333, 0.5, 0.1316], ["N", 0.5, 0.8333, 0.1316], ["N", 0.5, 0.3333, 0.1316], ["N", 0.6667, 0.6667, 0.1316], ["N", 0.8333, 1.0, 0.1316], ["N", 0.6667, 0.1667, 0.1316], ["N", 0.8333, 0.5, 0.1316], ["N", 0.0, 0.8333, 0.1316], ["N", 1.0, 0.3333, 0.1316], ["Ga", 0.1667, 0.6667, 0.1757], ["Ga", 0.3333, 1.0, 0.1757], ["Ga", 0.1667, 0.1667, 0.1757], ["Ga", 0.3333, 0.5, 0.1757], ["Ga", 0.5, 0.8333, 0.1757], ["Ga", 0.5, 0.3333, 0.1757], ["Ga", 0.6667, 0.6667, 0.1757], ["Ga", 0.8333, 1.0, 0.1757], ["Ga", 0.6667, 0.1667, 0.1757], ["Ga", 0.8333, 0.5, 0.1757], ["Ga", 0.0, 0.8333, 0.1757], ["Ga", 1.0, 0.3333, 0.1757], ["N", 0.0, 0.5, 0.1902], ["N", 0.1667, 0.8333, 0.1902], ["N", 0.0, 0.0, 0.1902], ["N", 0.1667, 0.3333, 0.1902], ["N", 0.3333, 0.6667, 0.1902], ["N", 0.3333, 0.1667, 0.1902], ["N", 0.5, 0.5, 0.1902], ["N", 0.6667, 0.8333, 0.1902], ["N", 0.5, 0.0, 0.1902], ["N", 0.6667, 0.3333, 0.1902], ["N", 0.8333, 0.6667, 0.1902], ["N", 0.8333, 0.1667, 0.1902], ["Ga", 0.0, 0.5, 0.2343], ["Ga", 0.1667, 0.8333, 0.2343], ["Ga", 0.0, 0.0, 0.2343], ["Ga", 0.1667, 0.3333, 0.2343], ["Ga", 0.3333, 0.6667, 0.2343], ["Ga", 0.3333, 0.1667, 0.2343], ["Ga", 0.5, 0.5, 0.2343], ["Ga", 0.6667, 0.8333, 0.2343], ["Ga", 0.5, 0.0, 0.2343], ["Ga", 0.6667, 0.3333, 0.2343], ["Ga", 0.8333, 0.6667, 0.2343], ["Ga", 0.8333, 0.1667, 0.2343], ["N", 0.1667, 0.6667, 0.2487], ["N", 0.3333, 1.0, 0.2487], ["N", 0.1667, 0.1667, 0.2487], ["N", 0.3333, 0.5, 0.2487], ["N", 0.5, 0.8333, 0.2487], ["N", 0.5, 0.3333, 0.2487], ["N", 0.6667, 0.6667, 0.2487], ["N", 0.8333, 1.0, 0.2487], ["N", 0.6667, 0.1667, 0.2487], ["N", 0.8333, 0.5, 0.2487], ["N", 0.0, 0.8333, 0.2487], ["N", 1.0, 0.3333, 0.2487], ["H", 0.3333, 1.0, 0.2717], ["H", 0.1667, 0.1667, 0.2717], ["H", 0.3333, 0.5, 0.2717], ["H", 0.5, 0.8333, 0.2717], ["H", 0.6667, 0.6667, 0.2717], ["H", 0.6667, 0.1667, 0.2717], ["H", 0.8333, 0.5, 0.2717], ["H", 0.0, 0.8333, 0.2717], ["H", 1.0, 0.3333, 0.2717], ["O", 0.8714, 0.5251, 0.9187], ["Be", 0.3756, 0.9766, 0.6883], ["O", 0.4233, 0.0552, 0.9022], ["Hf", 0.8514, 0.9905, 0.7657], ["Be", 0.616, 0.5824, 0.8432], ["Be", 0.1985, 0.7031, 0.6864], ["O", 0.4252, 0.8669, 0.771], ["O", 0.1548, 0.4323, 0.7224], ["O", 0.1438, 0.3242, 0.9585], ["Be", 0.9271, 0.6156, 0.699], ["O", 0.642, 0.5901, 0.8072], ["Be", 0.8119, 0.6042, 0.9032], ["O", 0.6613, 0.7995, 0.767], ["O", 0.845, 0.4632, 0.7162], ["O", 0.2935, 0.1247, 0.775], ["Be", 0.434, 0.7118, 0.845], ["O", 0.3435, 0.1699, 0.856], ["Be", 0.9405, 0.6522, 0.8481], ["Be", 0.1028, 0.7142, 0.7464], ["Be", 0.6503, 0.647, 0.948], ["O", 0.2393, 0.7342, 0.7235], ["Be", 0.4546, 0.9914, 0.9304], ["O", 0.8221, 0.8596, 0.9098], ["O", 0.255, 0.1031, 0.9585], ["Be", 0.8632, 0.4486, 0.9473], ["O", 0.1287, 0.2266, 0.8329], ["Be", 0.7725, 0.8867, 0.8469], ["O", 0.7013, 0.0416, 0.757], ["O", 0.9818, 0.0073, 0.9578], ["O", 0.317, 0.5838, 0.7688], ["Be", 0.0624, 0.3993, 0.9482], ["Be", 0.3836, 0.1672, 0.8922], ["Be", 0.7952, 0.771, 0.6895], ["O", 0.6579, 0.199, 0.7161], ["O", 0.199, 0.8578, 0.7671], ["O", 0.8457, 0.4878, 0.8566], ["Be", 0.2536, 0.0332, 0.8337], ["Be", 0.2986, 0.8567, 0.7933], ["O", 0.5262, 0.057, 0.9601], ["O", 0.1811, 0.2985, 0.7702], ["O", 0.1762, 0.8273, 0.9566], ["O", 0.6028, 0.7686, 0.9577], ["O", 0.9686, 0.1682, 0.7236], ["Be", 0.9494, 0.855, 0.8145], ["Be", 0.0341, 0.2886, 0.8906], ["Be", 0.0539, 0.0705, 0.8404], ["O", 0.9257, 0.7207, 0.8811], ["O", 0.9918, 0.3661, 0.9175], ["O", 0.5171, 0.0292, 0.6714], ["Be", 0.6487, 0.7483, 0.8006], ["O", 0.8153, 0.8811, 0.8112], ["Be", 0.6544, 0.3352, 0.7851], ["O", 0.8486, 0.6754, 0.6764], ["O", 0.6621, 0.7566, 0.6731], ["O", 0.5293, 0.3079, 0.8076], ["O", 0.1151, 0.659, 0.8517], ["O", 0.0623, 0.0449, 0.6783], ["O", 0.5272, 0.8065, 0.7247], ["Be", 0.9714, 0.3614, 0.8303], ["Be", 0.9739, 0.8808, 0.8897], ["O", 0.4006, 0.8222, 0.8629], ["Be", 0.4737, 0.7751, 0.9457], ["O", 0.3509, 0.1817, 0.6729], ["Be", 0.2, 0.7031, 0.9448], ["Be", 0.1547, 0.5568, 0.7828], ["O", 0.5212, 0.4338, 0.8566], ["Be", 0.857, 0.1887, 0.9251], ["O", 0.6132, 0.2225, 0.8554], ["O", 0.7231, 0.9834, 0.8669], ["O", 0.8185, 0.1717, 0.9595], ["O", 0.7711, 0.4802, 0.7771], ["Be", 0.785, 0.5931, 0.7994], ["Hf", 0.5867, 0.0498, 0.8775], ["O", 0.8135, 0.2152, 0.6734], ["Be", 0.5651, 0.8961, 0.7544], ["O", 0.5255, 0.4955, 0.9577], ["O", 0.0355, 0.5604, 0.6781], ["Be", 0.4994, 0.4385, 0.7979], ["Be", 0.6361, 0.7529, 0.7324], ["Be", 0.8648, 0.251, 0.787], ["O", 0.1852, 0.3065, 0.8929], ["Be", 0.496, 0.3226, 0.6817], ["O", 0.4663, 0.8616, 0.9182], ["Be", 0.8522, 0.9999, 0.889], ["O", 0.9997, 0.3627, 0.8638], ["O", 0.717, 0.3377, 0.9593], ["Be", 0.341, 0.7721, 0.8958], ["Hf", 0.9581, 0.35, 0.7064], ["O", 0.231, 0.2222, 0.7222], ["O", 0.3673, 0.4342, 0.8116], ["O", 0.3115, 0.9395, 0.8238], ["O", 0.9453, 0.1346, 0.9076], ["Be", 0.5078, 0.4436, 0.7329], ["Hf", 0.3095, 0.3733, 0.8542], ["Be", 0.8859, 0.4705, 0.7561], ["Be", 0.2667, 0.7966, 0.8408], ["O", 0.3932, 0.2871, 0.9131], ["O", 0.0182, 0.5036, 0.9625], ["O", 0.0748, 0.2873, 0.6728], ["Hf", 0.3421, 0.6265, 0.7214], ["Be", 0.4004, 0.7248, 0.7907], ["O", 0.8234, 0.2992, 0.8163], ["O", 0.4359, 0.404, 0.7632], ["Hf", 0.1527, 0.1758, 0.9288], ["Be", 0.6528, 0.1653, 0.6819], ["Be", 0.5105, 0.1708, 0.7304], ["Be", 0.2214, 0.1425, 0.6928], ["O", 0.1942, 0.6743, 0.9098], ["Be", 0.4429, 0.1809, 0.7846], ["O", 0.1017, 0.439, 0.8097], ["Be", 0.6895, 0.3558, 0.7066], ["O", 0.8566, 0.3087, 0.7555], ["O", 0.3128, 0.6488, 0.6763], ["O", 0.673, 0.7246, 0.8599], ["O", 0.9123, 0.7023, 0.8172], ["O", 0.5375, 0.3353, 0.7178], ["O", 0.8108, 0.7223, 0.9602], ["O", 0.5031, 0.4656, 0.6697], ["O", 0.5702, 0.1967, 0.7659], ["O", 0.5331, 0.5874, 0.7199], ["O", 0.2622, 0.7014, 0.809], ["O", 0.3868, 0.0201, 0.7223], ["Be", 0.3204, 0.444, 0.7788], ["Be", 0.1785, 0.9565, 0.9411], ["Be", 0.7026, 0.1776, 0.7481], ["Be", 0.6804, 0.1804, 0.9487], ["O", 0.9412, 0.9706, 0.8636], ["O", 0.0074, 0.936, 0.7618], ["Be", 0.5079, 0.2842, 0.8446], ["O", 0.1001, 0.98, 0.8223], ["Be", 0.7068, 0.7247, 0.8931], ["O", 0.6594, 0.5876, 0.912], ["Be", 0.7606, 0.3382, 0.8437], ["Be", 0.3281, 0.8873, 0.7431], ["Be", 0.2848, 0.2436, 0.7569], ["Be", 0.944, 0.8258, 0.7352], ["Be", 0.1325, 0.2821, 0.735], ["O", 0.9958, 0.7293, 0.7253], ["Hf", 0.0096, 0.5276, 0.8882], ["Be", 0.0248, 0.1524, 0.6918], ["O", 0.0466, 0.5717, 0.7634], ["O", 0.8089, 0.8239, 0.7223], ["O", 0.7049, 0.1537, 0.9122], ["Be", 0.5638, 0.6043, 0.6852], ["O", 0.1148, 0.9825, 0.9108], ["O", 0.9353, 0.1619, 0.7917], ["O", 0.5156, 0.7459, 0.8151], ["Be", 0.5098, 0.4272, 0.926], ["Be", 0.1612, 0.9763, 0.7721], ["O", 0.3253, 0.6923, 0.9604], ["Be", 0.1899, 0.5702, 0.8337], ["O", 0.3088, 0.5614, 0.8545], ["Be", 0.0953, 0.2678, 0.8006], ["Be", 0.8706, 0.8685, 0.9437], ["O", 0.2368, 0.8515, 0.6729], ["O", 0.6383, 0.3155, 0.6712]]}, "structure_after_r2scan": {"lattice_angstrom": [[9.567, 5.524, 0.0], [-9.567, 5.524, 0.0], [0.0, 0.0, 44.339]], "sites_fractional": [["Ga", 0.0073, 0.5105, 0.6349], ["Ga", 0.1783, 0.8393, 0.6331], ["Ga", 0.0133, 0.0071, 0.6361], ["Ga", 0.1584, 0.3312, 0.6345], ["Ga", 0.3345, 0.6647, 0.6343], ["Ga", 0.3373, 0.1686, 0.6309], ["Ga", 0.5007, 0.494, 0.6289], ["Ga", 0.6678, 0.8249, 0.6338], ["Ga", 0.5039, 0.0014, 0.6306], ["Ga", 0.6693, 0.3335, 0.6302], ["Ga", 0.8361, 0.6665, 0.634], ["Ga", 0.8379, 0.1757, 0.6336], ["N", 0.1723, 0.6702, 0.6183], ["N", 0.3377, 0.0035, 0.6168], ["N", 0.1698, 0.1713, 0.6185], ["N", 0.3305, 0.4967, 0.6194], ["N", 0.5033, 0.8302, 0.6196], ["N", 0.5026, 0.3302, 0.6156], ["N", 0.6708, 0.6635, 0.6169], ["N", 0.8382, 0.0014, 0.6225], ["N", 0.6709, 0.1673, 0.6166], ["N", 0.8387, 0.5031, 0.6192], ["N", 0.0062, 0.8371, 0.6207], ["N", 0.0007, 0.3421, 0.6181], ["Ga", 0.1671, 0.6667, 0.5746], ["Ga", 0.3335, 0.0004, 0.5736], ["Ga", 0.1667, 0.1676, 0.5746], ["Ga", 0.3315, 0.4992, 0.5748], ["Ga", 0.5002, 0.8322, 0.5748], ["Ga", 0.5001, 0.3323, 0.5728], ["Ga", 0.668, 0.6666, 0.5737], ["Ga", 0.8344, 0.0005, 0.5759], ["Ga", 0.6674, 0.1668, 0.5736], ["Ga", 0.8349, 0.501, 0.5747], ["Ga", 0.0011, 0.8344, 0.5755], ["Ga", 0.0001, 0.3352, 0.5746], ["N", 0.0, 0.5, 0.5598], ["N", 0.1667, 0.8333, 0.5598], ["N", 0.0, 0.0, 0.5598], ["N", 0.1667, 0.3333, 0.5598], ["N", 0.3333, 0.6667, 0.5598], ["N", 0.3333, 0.1667, 0.5598], ["N", 0.5, 0.5, 0.5598], ["N", 0.6667, 0.8333, 0.5598], ["N", 0.5, 0.0, 0.5598], ["N", 0.6667, 0.3333, 0.5598], ["N", 0.8333, 0.6667, 0.5598], ["N", 0.8333, 0.1667, 0.5598], ["Ga", 0.0, 0.5, 0.5156], ["Ga", 0.1667, 0.8333, 0.5156], ["Ga", 0.0, 0.0, 0.5156], ["Ga", 0.1667, 0.3333, 0.5156], ["Ga", 0.3333, 0.6667, 0.5156], ["Ga", 0.3333, 0.1667, 0.5156], ["Ga", 0.5, 0.5, 0.5156], ["Ga", 0.6667, 0.8333, 0.5156], ["Ga", 0.5, 0.0, 0.5156], ["Ga", 0.6667, 0.3333, 0.5156], ["Ga", 0.8333, 0.6667, 0.5156], ["Ga", 0.8333, 0.1667, 0.5156], ["N", 0.1667, 0.6667, 0.5012], ["N", 0.3333, 1.0, 0.5012], ["N", 0.1667, 0.1667, 0.5012], ["N", 0.3333, 0.5, 0.5012], ["N", 0.5, 0.8333, 0.5012], ["N", 0.5, 0.3333, 0.5012], ["N", 0.6667, 0.6667, 0.5012], ["N", 0.8333, 1.0, 0.5012], ["N", 0.6667, 0.1667, 0.5012], ["N", 0.8333, 0.5, 0.5012], ["N", 0.0, 0.8333, 0.5012], ["N", 1.0, 0.3333, 0.5012], ["Ga", 0.1667, 0.6667, 0.4571], ["Ga", 0.3333, 1.0, 0.4571], ["Ga", 0.1667, 0.1667, 0.4571], ["Ga", 0.3333, 0.5, 0.4571], ["Ga", 0.5, 0.8333, 0.4571], ["Ga", 0.5, 0.3333, 0.4571], ["Ga", 0.6667, 0.6667, 0.4571], ["Ga", 0.8333, 1.0, 0.4571], ["Ga", 0.6667, 0.1667, 0.4571], ["Ga", 0.8333, 0.5, 0.4571], ["Ga", 0.0, 0.8333, 0.4571], ["Ga", 1.0, 0.3333, 0.4571], ["N", 0.0, 0.5, 0.4426], ["N", 0.1667, 0.8333, 0.4426], ["N", 0.0, 0.0, 0.4426], ["N", 0.1667, 0.3333, 0.4426], ["N", 0.3333, 0.6667, 0.4426], ["N", 0.3333, 0.1667, 0.4426], ["N", 0.5, 0.5, 0.4426], ["N", 0.6667, 0.8333, 0.4426], ["N", 0.5, 0.0, 0.4426], ["N", 0.6667, 0.3333, 0.4426], ["N", 0.8333, 0.6667, 0.4426], ["N", 0.8333, 0.1667, 0.4426], ["Ga", 0.0, 0.5, 0.3985], ["Ga", 0.1667, 0.8333, 0.3985], ["Ga", 0.0, 0.0, 0.3985], ["Ga", 0.1667, 0.3333, 0.3985], ["Ga", 0.3333, 0.6667, 0.3985], ["Ga", 0.3333, 0.1667, 0.3985], ["Ga", 0.5, 0.5, 0.3985], ["Ga", 0.6667, 0.8333, 0.3985], ["Ga", 0.5, 0.0, 0.3985], ["Ga", 0.6667, 0.3333, 0.3985], ["Ga", 0.8333, 0.6667, 0.3985], ["Ga", 0.8333, 0.1667, 0.3985], ["N", 0.1667, 0.6667, 0.3841], ["N", 0.3333, 1.0, 0.3841], ["N", 0.1667, 0.1667, 0.3841], ["N", 0.3333, 0.5, 0.3841], ["N", 0.5, 0.8333, 0.3841], ["N", 0.5, 0.3333, 0.3841], ["N", 0.6667, 0.6667, 0.3841], ["N", 0.8333, 1.0, 0.3841], ["N", 0.6667, 0.1667, 0.3841], ["N", 0.8333, 0.5, 0.3841], ["N", 0.0, 0.8333, 0.3841], ["N", 1.0, 0.3333, 0.3841], ["H", 0.3333, 1.0, 0.3611], ["H", 0.1667, 0.1667, 0.3611], ["H", 0.3333, 0.5, 0.3611], ["H", 0.5, 0.8333, 0.3611], ["H", 0.6667, 0.6667, 0.3611], ["H", 0.6667, 0.1667, 0.3611], ["H", 0.8333, 0.5, 0.3611], ["H", 0.0, 0.8333, 0.3611], ["H", 1.0, 0.3333, 0.3611], ["Ga", 0.998, 0.4996, 0.0042], ["Ga", 0.1663, 0.832, 0.9994], ["Ga", 0.9964, 0.0014, 0.9992], ["Ga", 0.1626, 0.3312, 0.0008], ["Ga", 0.3304, 0.6674, 0.0012], ["Ga", 0.3223, 0.1561, 0.9979], ["Ga", 0.4965, 0.493, 0.999], ["Ga", 0.6562, 0.824, 0.9987], ["Ga", 0.5015, 0.006, 0.0006], ["Ga", 0.6675, 0.3328, 0.9996], ["Ga", 0.8305, 0.675, 0.9998], ["Ga", 0.8309, 0.1642, 0.0003], ["N", 0.1652, 0.6678, 0.0156], ["N", 0.3309, 0.9976, 0.0142], ["N", 0.1631, 0.1659, 0.0146], ["N", 0.3321, 0.499, 0.0134], ["N", 0.498, 0.836, 0.0142], ["N", 0.4935, 0.324, 0.0125], ["N", 0.6591, 0.6615, 0.0151], ["N", 0.8251, 0.9929, 0.0135], ["N", 0.6678, 0.1688, 0.0157], ["N", 0.8305, 0.5059, 0.0141], ["N", 0.0017, 0.8363, 0.0137], ["N", 0.9972, 0.3304, 0.0158], ["Ga", 0.1672, 0.6679, 0.0592], ["Ga", 0.3332, 1.0, 0.0582], ["Ga", 0.1663, 0.1663, 0.0584], ["Ga", 0.3336, 0.4998, 0.0581], ["Ga", 0.5008, 0.8345, 0.0583], ["Ga", 0.4988, 0.3315, 0.0575], ["Ga", 0.6656, 0.6662, 0.0585], ["Ga", 0.8318, 0.9987, 0.0579], ["Ga", 0.6671, 0.167, 0.0588], ["Ga", 0.832, 0.5011, 0.0584], ["Ga", 0.0005, 0.8339, 0.058], ["Ga", 0.9995, 0.332, 0.0592], ["N", 0.0, 0.5, 0.073], ["N", 0.1667, 0.8333, 0.073], ["N", 0.0, 0.0, 0.073], ["N", 0.1667, 0.3333, 0.073], ["N", 0.3333, 0.6667, 0.073], ["N", 0.3333, 0.1667, 0.073], ["N", 0.5, 0.5, 0.073], ["N", 0.6667, 0.8333, 0.073], ["N", 0.5, 0.0, 0.073], ["N", 0.6667, 0.3333, 0.073], ["N", 0.8333, 0.6667, 0.073], ["N", 0.8333, 0.1667, 0.073], ["Ga", 0.0, 0.5, 0.1171], ["Ga", 0.1667, 0.8333, 0.1171], ["Ga", 0.0, 0.0, 0.1171], ["Ga", 0.1667, 0.3333, 0.1171], ["Ga", 0.3333, 0.6667, 0.1171], ["Ga", 0.3333, 0.1667, 0.1171], ["Ga", 0.5, 0.5, 0.1171], ["Ga", 0.6667, 0.8333, 0.1171], ["Ga", 0.5, 0.0, 0.1171], ["Ga", 0.6667, 0.3333, 0.1171], ["Ga", 0.8333, 0.6667, 0.1171], ["Ga", 0.8333, 0.1667, 0.1171], ["N", 0.1667, 0.6667, 0.1316], ["N", 0.3333, 1.0, 0.1316], ["N", 0.1667, 0.1667, 0.1316], ["N", 0.3333, 0.5, 0.1316], ["N", 0.5, 0.8333, 0.1316], ["N", 0.5, 0.3333, 0.1316], ["N", 0.6667, 0.6667, 0.1316], ["N", 0.8333, 1.0, 0.1316], ["N", 0.6667, 0.1667, 0.1316], ["N", 0.8333, 0.5, 0.1316], ["N", 0.0, 0.8333, 0.1316], ["N", 1.0, 0.3333, 0.1316], ["Ga", 0.1667, 0.6667, 0.1757], ["Ga", 0.3333, 1.0, 0.1757], ["Ga", 0.1667, 0.1667, 0.1757], ["Ga", 0.3333, 0.5, 0.1757], ["Ga", 0.5, 0.8333, 0.1757], ["Ga", 0.5, 0.3333, 0.1757], ["Ga", 0.6667, 0.6667, 0.1757], ["Ga", 0.8333, 1.0, 0.1757], ["Ga", 0.6667, 0.1667, 0.1757], ["Ga", 0.8333, 0.5, 0.1757], ["Ga", 0.0, 0.8333, 0.1757], ["Ga", 1.0, 0.3333, 0.1757], ["N", 0.0, 0.5, 0.1902], ["N", 0.1667, 0.8333, 0.1902], ["N", 0.0, 0.0, 0.1902], ["N", 0.1667, 0.3333, 0.1902], ["N", 0.3333, 0.6667, 0.1902], ["N", 0.3333, 0.1667, 0.1902], ["N", 0.5, 0.5, 0.1902], ["N", 0.6667, 0.8333, 0.1902], ["N", 0.5, 0.0, 0.1902], ["N", 0.6667, 0.3333, 0.1902], ["N", 0.8333, 0.6667, 0.1902], ["N", 0.8333, 0.1667, 0.1902], ["Ga", 0.0, 0.5, 0.2343], ["Ga", 0.1667, 0.8333, 0.2343], ["Ga", 0.0, 0.0, 0.2343], ["Ga", 0.1667, 0.3333, 0.2343], ["Ga", 0.3333, 0.6667, 0.2343], ["Ga", 0.3333, 0.1667, 0.2343], ["Ga", 0.5, 0.5, 0.2343], ["Ga", 0.6667, 0.8333, 0.2343], ["Ga", 0.5, 0.0, 0.2343], ["Ga", 0.6667, 0.3333, 0.2343], ["Ga", 0.8333, 0.6667, 0.2343], ["Ga", 0.8333, 0.1667, 0.2343], ["N", 0.1667, 0.6667, 0.2487], ["N", 0.3333, 1.0, 0.2487], ["N", 0.1667, 0.1667, 0.2487], ["N", 0.3333, 0.5, 0.2487], ["N", 0.5, 0.8333, 0.2487], ["N", 0.5, 0.3333, 0.2487], ["N", 0.6667, 0.6667, 0.2487], ["N", 0.8333, 1.0, 0.2487], ["N", 0.6667, 0.1667, 0.2487], ["N", 0.8333, 0.5, 0.2487], ["N", 0.0, 0.8333, 0.2487], ["N", 1.0, 0.3333, 0.2487], ["H", 0.3333, 1.0, 0.2717], ["H", 0.1667, 0.1667, 0.2717], ["H", 0.3333, 0.5, 0.2717], ["H", 0.5, 0.8333, 0.2717], ["H", 0.6667, 0.6667, 0.2717], ["H", 0.6667, 0.1667, 0.2717], ["H", 0.8333, 0.5, 0.2717], ["H", 0.0, 0.8333, 0.2717], ["H", 1.0, 0.3333, 0.2717], ["O", 0.8672, 0.5199, 0.9185], ["Be", 0.3749, 0.9724, 0.6883], ["O", 0.4215, 0.0518, 0.902], ["Hf", 0.8481, 0.9854, 0.766], ["Be", 0.6145, 0.5803, 0.8433], ["Be", 0.1963, 0.7009, 0.6862], ["O", 0.4232, 0.8652, 0.7707], ["O", 0.154, 0.4307, 0.7223], ["O", 0.1399, 0.3213, 0.9586], ["Be", 0.9242, 0.6139, 0.6989], ["O", 0.6402, 0.5881, 0.8074], ["Be", 0.8105, 0.6022, 0.9033], ["O", 0.6588, 0.7947, 0.767], ["O", 0.8434, 0.4615, 0.7161], ["O", 0.2921, 0.1235, 0.775], ["Be", 0.4308, 0.7099, 0.8448], ["O", 0.341, 0.1677, 0.8559], ["Be", 0.9411, 0.6489, 0.8478], ["Be", 0.1001, 0.7126, 0.7461], ["Be", 0.6495, 0.6455, 0.9481], ["O", 0.2378, 0.733, 0.7233], ["Be", 0.4577, 0.9906, 0.9298], ["O", 0.8204, 0.8576, 0.9099], ["O", 0.2535, 0.1036, 0.9585], ["Be", 0.8572, 0.4451, 0.9474], ["O", 0.1261, 0.2244, 0.8329], ["Be", 0.7705, 0.8841, 0.8469], ["O", 0.6997, 0.0391, 0.7567], ["O", 0.9796, 0.0047, 0.9579], ["O", 0.3155, 0.5822, 0.7686], ["Be", 0.0547, 0.3936, 0.9486], ["Be", 0.3834, 0.1654, 0.8921], ["Be", 0.7929, 0.7692, 0.6895], ["O", 0.6562, 0.1973, 0.716], ["O", 0.1966, 0.856, 0.7667], ["O", 0.8451, 0.485, 0.8563], ["Be", 0.2509, 0.0317, 0.8335], ["Be", 0.2961, 0.8549, 0.793], ["O", 0.5266, 0.0529, 0.9599], ["O", 0.18, 0.2972, 0.7701], ["O", 0.1767, 0.8282, 0.9564], ["O", 0.6028, 0.7675, 0.9576], ["O", 0.9686, 0.168, 0.7232], ["Be", 0.9467, 0.8521, 0.8156], ["Be", 0.0323, 0.2875, 0.8906], ["Be", 0.0516, 0.0688, 0.8405], ["O", 0.9263, 0.718, 0.8813], ["O", 0.9909, 0.3643, 0.9173], ["O", 0.5165, 0.0278, 0.6713], ["Be", 0.6448, 0.7441, 0.8006], ["O", 0.8134, 0.8787, 0.8114], ["Be", 0.6524, 0.3335, 0.7849], ["O", 0.8455, 0.6728, 0.6764], ["O", 0.6602, 0.7549, 0.6731], ["O", 0.5277, 0.3064, 0.8076], ["O", 0.113, 0.658, 0.8515], ["O", 0.0618, 0.0439, 0.6782], ["O", 0.5262, 0.8051, 0.7245], ["Be", 0.9695, 0.3584, 0.8303], ["Be", 0.9744, 0.8783, 0.8896], ["O", 0.3989, 0.8219, 0.8624], ["Be", 0.4747, 0.7744, 0.9453], ["O", 0.3499, 0.1818, 0.6728], ["Be", 0.2072, 0.7108, 0.9439], ["Be", 0.1514, 0.5549, 0.7829], ["O", 0.52, 0.4319, 0.8565], ["Be", 0.8541, 0.1866, 0.9248], ["O", 0.6111, 0.2204, 0.8553], ["O", 0.7223, 0.9815, 0.8667], ["O", 0.8188, 0.1736, 0.9595], ["O", 0.7689, 0.4787, 0.7769], ["Be", 0.7832, 0.5915, 0.7993], ["Hf", 0.5855, 0.047, 0.8771], ["O", 0.8125, 0.2144, 0.6734], ["Be", 0.5624, 0.8955, 0.7539], ["O", 0.5249, 0.4942, 0.9578], ["O", 0.0349, 0.5602, 0.6778], ["Be", 0.4976, 0.4367, 0.7981], ["Be", 0.634, 0.7506, 0.7325], ["Be", 0.8628, 0.2475, 0.787], ["O", 0.1834, 0.3053, 0.8929], ["Be", 0.495, 0.3216, 0.6817], ["O", 0.4664, 0.8592, 0.9176], ["Be", 0.8511, 0.9977, 0.8889], ["O", 0.9968, 0.36, 0.8638], ["O", 0.7107, 0.3344, 0.9591], ["Be", 0.3403, 0.7714, 0.8952], ["Hf", 0.9575, 0.3481, 0.7062], ["O", 0.2299, 0.2195, 0.7222], ["O", 0.3649, 0.4322, 0.8116], ["O", 0.3085, 0.9379, 0.8234], ["O", 0.9431, 0.1325, 0.9075], ["Be", 0.5079, 0.4428, 0.7331], ["Hf", 0.3075, 0.3712, 0.8542], ["Be", 0.8838, 0.4684, 0.756], ["Be", 0.2638, 0.7952, 0.8404], ["O", 0.3952, 0.2863, 0.9127], ["O", 0.0082, 0.4946, 0.9628], ["O", 0.0745, 0.2866, 0.6726], ["Hf", 0.3406, 0.6255, 0.7213], ["Be", 0.3984, 0.7227, 0.7905], ["O", 0.8206, 0.2944, 0.8163], ["O", 0.435, 0.4023, 0.7632], ["Hf", 0.1495, 0.1743, 0.9286], ["Be", 0.6517, 0.1645, 0.6817], ["Be", 0.5088, 0.1683, 0.7304], ["Be", 0.2206, 0.14, 0.6929], ["O", 0.1944, 0.6752, 0.9095], ["Be", 0.4415, 0.1794, 0.7848], ["O", 0.0987, 0.439, 0.8097], ["Be", 0.6883, 0.3542, 0.7065], ["O", 0.8547, 0.3064, 0.7556], ["O", 0.3111, 0.6468, 0.6761], ["O", 0.6712, 0.7224, 0.86], ["O", 0.911, 0.6999, 0.8172], ["O", 0.537, 0.3347, 0.7177], ["O", 0.8099, 0.7201, 0.96], ["O", 0.5023, 0.4647, 0.6697], ["O", 0.5682, 0.1946, 0.7658], ["O", 0.533, 0.5859, 0.7199], ["O", 0.2599, 0.7002, 0.8087], ["O", 0.3851, 0.0178, 0.7221], ["Be", 0.3186, 0.4427, 0.7789], ["Be", 0.1792, 0.9577, 0.9409], ["Be", 0.7018, 0.1756, 0.7479], ["Be", 0.6789, 0.1789, 0.9487], ["O", 0.94, 0.9677, 0.8637], ["O", 0.008, 0.9378, 0.7609], ["Be", 0.5063, 0.2826, 0.8446], ["O", 0.0971, 0.9782, 0.8224], ["Be", 0.7043, 0.7231, 0.8932], ["O", 0.6582, 0.5862, 0.912], ["Be", 0.7587, 0.3355, 0.8435], ["Be", 0.3253, 0.8853, 0.7429], ["Be", 0.2839, 0.2423, 0.7568], ["Be", 0.9432, 0.8263, 0.7348], ["Be", 0.1309, 0.2798, 0.7349], ["O", 0.9941, 0.7286, 0.725], ["Hf", 0.0082, 0.5261, 0.8882], ["Be", 0.0245, 0.1516, 0.6915], ["O", 0.0447, 0.5702, 0.763], ["O", 0.807, 0.8221, 0.7222], ["O", 0.7021, 0.1511, 0.9122], ["Be", 0.5624, 0.6028, 0.6853], ["O", 0.1139, 0.981, 0.9107], ["O", 0.9339, 0.1587, 0.7915], ["O", 0.5125, 0.7433, 0.815], ["Be", 0.5109, 0.4258, 0.926], ["Be", 0.1602, 0.9755, 0.7713], ["O", 0.3263, 0.6936, 0.9601], ["Be", 0.1874, 0.5688, 0.8335], ["O", 0.3062, 0.56, 0.8544], ["Be", 0.0932, 0.2618, 0.8003], ["Be", 0.8686, 0.8664, 0.9437], ["O", 0.2365, 0.8496, 0.6728], ["O", 0.637, 0.3138, 0.6712]]}, "definitions": "The barrier for holes is the channel's valence edge less the insulator's, and that for electrons is the insulator's conduction edge less the channel's. By our own rule, the glass's valence edge passes over one filled level for every 20 anions, which in oxides usually puts it 0.2 to 0.7 eV under the highest, and with nitrogen can put it further. Its conduction edge passes over up to as many empty levels that are spread over fewer than ten atoms.", "run_times": ["r²SCAN and HSE06 on the channel's crystal (4 atoms): 11 s on 16 vCPUs (Intel Xeon).", "melt, quench and vibrations of the glass with PET-MAD, 6 runs (141 atoms): 4,063 to 6,472 s each on 4 vCPUs (AMD EPYC).", "r²SCAN relaxation of the glass in the DFT code, 6 runs (141 atoms): 141 to 442 s each on 16 vCPUs (AMD EPYC, Intel Xeon).", "levels of the glass in the DFT code, once with HSE06 and twice with dielectric-dependent PBE0, 6 runs (141 atoms): 190 to 374 s each on 16 vCPUs (AMD EPYC).", "melt and quench of the insulator on the channel with PET-MAD, 10 runs (324 atoms): 1,219 to 5,759 s each on 16 vCPUs (AMD EPYC, Intel Xeon).", "r²SCAN relaxation of the stack in the DFT code, 10 runs (414 atoms): 370 to 693 s each on 16 vCPUs (AMD EPYC, Intel Xeon)."]}